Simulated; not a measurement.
{"subject": "Segregation of W to the coincidence interface of Mo(110) with N-terminated TiN(111)", "series": ["Guests at the coincidence interface of Mo(110) with N-terminated TiN(111), in which the guest changes", "W at the interfaces of Mo (bcc), in which the other material or the faces that meet changes"], "method": "Plane-wave PAW r²SCAN, at a cutoff of 510 eV, with no spin–orbit coupling, zero-point energy or entropy. The periodic cell has 174 sites and one guest for every 0.98 nm² of the interface, 7.7 Å from its images. Its size is fixed, and its second interface, whose atoms are held, is 12.5 Å away across the Mo. The learned potential PET-MAD proposed forms at the interface from 42 starts. r²SCAN relaxed 15 of those forms, mostly the likeliest to be lowest. The perfect crystal, in a cell of 128 sites, was searched likewise. The starts had the guest both on sites and in holes, and an atom that it replaces goes to the perfect crystal. A guest beside a vacancy wasn't tried, and a large one may lie lower there. Nor was it tried on the sites of the TiN or inside that, where it may lie lower. Relaxations ran to 0.015 eV/Å, looser than the program's default, on 4 k-points with a Gaussian smearing of 0.25 eV. Each energy is a single point on 27 k-points, at a smearing of 0.15 eV, with a search for lower electronic states, extrapolated to no smearing. In those the program solves a few k-points and interpolates to the rest, which isn't its default, and the search's trials take a coarser mesh. The other cells' meshes are about as dense. The other methods are such single points on r²SCAN's lowest structures, scaled to their own volume of Mo: PBEsol (480 eV, lengths × 0.9932) and RPBE (480 eV, lengths × 1.008). Neighbours are an element's atoms up to 1.25 times as far as its nearest. A segregation energy is a form's energy less that of the guest's lowest form in the perfect crystal, so a negative one means that the interface binds it. Whether the guest would dissolve or precipitate isn't tested.", "known_errors": "In our tests on 6 cases at interfaces, twice the area moved the lowest segregation energy by 0.04 eV on average (8% of the mean size, and at most 0.11 eV), and the change in the work of separation by 0.07 eV on average (8% of the mean size, and at most 0.18 eV). Harder searches on other potentials found a form over 0.05 eV lower, in the bulk or at the interface, in none of 20 random cases, and on the faces in 4 of 20. None of those tests had a compound wire or SiO2. ", "lab_check": "Too few measurements could be compared to pass or fail our segregation energies at interfaces. Against the only one, a loosely measured enthalpy at Al's interface with Al₂O₃, r²SCAN bound the guest too weakly, by 57% of the measured size.", "clean_interface": {"method": "r²SCAN", "surface_cells_of_wire_and_partner": [14, 13], "angle_between_their_shortest_lattice_vectors_deg": 0.8, "wire_strain_percent": 0, "partner_principal_strains_percent": [0.2, -2.7], "wire_thickness_A": 12.5, "partner_thickness_A": 8.9, "wire_atoms_in_a_full_layer": 14, "wire_atoms_added_at_the_interface": -1, "wires_outer_layers": [{"atoms": 13, "spacing_from_the_partners_first_layer_A": 1.27}], "pairs_across_the_interface": {"Mo-N": {"shortest_A": 2.07, "within_2.7_A": {"pairs_per_nm2": 39.7, "mean_A": 2.13}}, "Mo-Ti": {"shortest_A": 2.92, "within_3.77_A": {"pairs_per_nm2": 39.7, "mean_A": 3.05}}}, "work_of_separation_J_m2": 5.24, "parted_face": "The faces keep the interface's own arrangement or number of atoms, so they aren't both perfect.", "work_of_adhesion_against_a_perfect_face_J_m2": 4.75, "work_of_parting_one_layer_within_the_wire_J_m2": 5.84, "found_by": "learned potentials' searches over translations and the number of the wire's atoms, with the lowest forms relaxed in r²SCAN. The orientation and termination were chosen, and the interface was kept sharp."}, "in_the_perfect_crystal": [{"form": "in place of Mo", "r²SCAN": {"site_without_the_guest": {"neighbours": "14 Mo at a mean 2.91 Å", "Voronoi_volume_A3": 15.6}, "guest_to_neighbours_A": {"Mo": [2.73, 2.73, 2.73, 2.73, 2.73, 2.73, 2.73, 2.73, 3.15, 3.15, 3.15, 3.15, 3.15, 3.15]}, "guest_Voronoi_volume_A3": 15.7, "largest_move_of_the_host_A": 0.0, "guest_Bader_charge_e": -0.18, "guest_Hirshfeld_moment_muB": 0.0}, "PBEsol": {"guest_Hirshfeld_moment_muB": 0.0}, "RPBE": {"guest_Hirshfeld_moment_muB": 0.0}}], "at_the_interface": [{"form": "in place of Mo, 2.9 Å from the plane", "such_places_per_nm2": 1.02, "r²SCAN": {"site_without_the_guest": {"neighbours": "13 Mo at a mean 2.89 Å and 3 N at a mean 4.11 Å", "Voronoi_volume_A3": 15.9}, "guest_to_neighbours_A": {"Mo": [2.7, 2.72, 2.73, 2.74, 2.75, 2.75, 2.76, 2.76, 3.09, 3.1, 3.14, 3.16, 3.18], "N": [3.62, 4.36, 4.37]}, "guest_Voronoi_volume_A3": 15.9, "largest_move_of_the_host_A": 0.01, "guest_Bader_charge_e": -0.17, "guest_Hirshfeld_moment_muB": 0.0, "segregation_energy_eV": 0.01}, "PBEsol": {"guest_Hirshfeld_moment_muB": 0.0}, "RPBE": {"guest_Hirshfeld_moment_muB": 0.0}}, {"form": "in place of Mo, 2.9 Å from the plane", "such_places_per_nm2": 1.02, "r²SCAN": {"site_without_the_guest": {"neighbours": "13 Mo at a mean 2.91 Å and 3 N at a mean 4.03 Å", "Voronoi_volume_A3": 16.0}, "guest_to_neighbours_A": {"Mo": [2.67, 2.72, 2.72, 2.74, 2.76, 2.76, 2.76, 2.76, 3.09, 3.11, 3.17, 3.18, 3.31], "N": [3.63, 4.2, 4.29]}, "guest_Voronoi_volume_A3": 15.9, "largest_move_of_the_host_A": 0.01, "guest_Bader_charge_e": -0.18, "guest_Hirshfeld_moment_muB": 0.0, "segregation_energy_eV": 0.01}}, {"form": "in place of Mo, 2.9 Å from the plane", "such_places_per_nm2": 1.02, "r²SCAN": {"site_without_the_guest": {"neighbours": "13 Mo at a mean 2.90 Å and 3 N at a mean 4.07 Å", "Voronoi_volume_A3": 15.9}, "guest_to_neighbours_A": {"Mo": [2.7, 2.7, 2.74, 2.74, 2.74, 2.75, 2.76, 2.77, 3.09, 3.1, 3.17, 3.18, 3.22], "N": [3.62, 4.28, 4.32]}, "guest_Voronoi_volume_A3": 15.9, "largest_move_of_the_host_A": 0.01, "guest_Bader_charge_e": -0.17, "guest_Hirshfeld_moment_muB": 0.0, "segregation_energy_eV": 0.01}}, {"form": "in place of Mo, 2.9 Å from the plane", "such_places_per_nm2": 1.02, "r²SCAN": {"site_without_the_guest": {"neighbours": "12 Mo at a mean 2.87 Å", "Voronoi_volume_A3": 16.0}, "guest_to_neighbours_A": {"Mo": [2.65, 2.71, 2.73, 2.74, 2.75, 2.76, 2.78, 2.78, 3.1, 3.14, 3.16, 3.18], "N": [3.65, 4.12, 4.27]}, "guest_Voronoi_volume_A3": 16.0, "largest_move_of_the_host_A": 0.01, "guest_Bader_charge_e": -0.18, "guest_Hirshfeld_moment_muB": 0.0, "segregation_energy_eV": 0.01}}, {"form": "in place of Mo, 2.9 Å from the plane", "such_places_per_nm2": 1.02, "r²SCAN": {"site_without_the_guest": {"neighbours": "13 Mo at a mean 2.89 Å and 3 N at a mean 4.17 Å", "Voronoi_volume_A3": 15.9}, "guest_to_neighbours_A": {"Mo": [2.7, 2.71, 2.72, 2.74, 2.75, 2.75, 2.77, 2.8, 3.07, 3.09, 3.11, 3.14, 3.17], "N": [3.63, 4.42, 4.47]}, "guest_Voronoi_volume_A3": 15.9, "largest_move_of_the_host_A": 0.01, "guest_Bader_charge_e": -0.16, "guest_Hirshfeld_moment_muB": 0.0, "segregation_energy_eV": 0.01}}, {"form": "in place of Mo, 2.9 Å from the plane", "such_places_per_nm2": 1.02, "r²SCAN": {"site_without_the_guest": {"neighbours": "13 Mo at a mean 2.91 Å", "Voronoi_volume_A3": 16.0}, "guest_to_neighbours_A": {"Mo": [2.65, 2.7, 2.73, 2.74, 2.74, 2.75, 2.78, 2.82, 3.11, 3.14, 3.17, 3.18, 3.28]}, "guest_Voronoi_volume_A3": 16.0, "largest_move_of_the_host_A": 0.02, "guest_Bader_charge_e": -0.18, "guest_Hirshfeld_moment_muB": 0.0, "segregation_energy_eV": 0.02}}, {"form": "in place of Mo, 3.0 Å from the plane (the roomiest site)", "such_places_per_nm2": 1.02, "r²SCAN": {"site_without_the_guest": {"neighbours": "12 Mo at a mean 2.89 Å and 3 N at a mean 4.04 Å", "Voronoi_volume_A3": 16.3}, "guest_to_neighbours_A": {"Mo": [2.68, 2.69, 2.7, 2.74, 2.74, 2.76, 2.76, 2.92, 3.14, 3.16, 3.2, 3.23], "N": [3.69, 4.21, 4.23]}, "guest_Voronoi_volume_A3": 16.4, "largest_move_of_the_host_A": 0.01, "guest_Bader_charge_e": -0.15, "guest_Hirshfeld_moment_muB": 0.0, "segregation_energy_eV": 0.04}}, {"form": "in place of Mo, 0.6 Å from the plane (the tightest site)", "such_places_per_nm2": 1.02, "r²SCAN": {"site_without_the_guest": {"neighbours": "3 N at a mean 2.13 Å and 10 Mo at a mean 2.96 Å", "Voronoi_volume_A3": 13.3}, "guest_to_neighbours_A": {"N": [2.12, 2.12, 2.14], "Mo": [2.74, 2.76, 2.87, 2.89, 2.95, 2.95, 2.99, 3.01, 3.08, 3.35]}, "guest_Voronoi_volume_A3": 13.2, "largest_move_of_the_host_A": 0.03, "guest_Bader_charge_e": 0.77, "guest_Hirshfeld_moment_muB": 0.0, "segregation_energy_eV": 0.23}}], "lowest_form": {"segregation_energy_eV": {"r²SCAN": 0.01, "PBEsol": 0.01, "RPBE": 0.01}, "agreement": "In r²SCAN, PBEsol and RPBE the value is within 0.05 eV of zero."}, "cohesion": {"method": "The cell is parted between its two materials by 13 Å of vacuum, with a dipole correction, and relaxed. The change in the work of separation is the guest's energy on the faces less that in its lowest form at the interface (Rice and Wang's measure), so a positive one strengthens it and a negative one embrittles it. This is ideal brittle parting, with no plasticity, and it matters only as far as the guest gathers there. r²SCAN relaxed 13 of the potential's forms on the faces. Some places that would also draw an added Mo atom out of the perfect crystal aren't counted for an added guest. The two materials stay joined at the cell's second interface.", "lab_check": "This sort missed its lab check, of the sign of a guest's effect on adhesion. With the guest in the lowest form that counted on either face, r²SCAN (in some cases r²SCAN+rVV10) had the right sign in 12 of 13 cases where it lowers a measured adhesion, and in 6 of 11 where it raises one (3 of 11 before we found values on oxides' faces unsound, and stopped counting them). With the guest kept on the wire's face those were 9 of 13 and 9 of 11. Most of the measurements are loose, and a bare face can be far more reactive than a real one.", "doubts": ["Some of these results are doubtful; see the notes after them."], "with_the_guest_on_the_face_of_the_wire": {"form": "in place of Mo, 2.2 Å beneath the outermost plane of the face of Mo", "r²SCAN": {"site_without_the_guest": {"neighbours": "14 Mo at a mean 2.89 Å", "Voronoi_volume_A3": 15.3}, "guest_to_neighbours_A": {"Mo": [2.6, 2.64, 2.71, 2.73, 2.74, 2.74, 2.74, 2.78, 3.08, 3.11, 3.14, 3.15, 3.17, 3.17]}, "guest_Voronoi_volume_A3": 15.3, "largest_move_of_the_host_A": 0.03, "guest_Bader_charge_e": -0.09, "guest_Hirshfeld_moment_muB": 0.0, "change_in_work_function_eV": 0.0, "segregation_energy_eV": 0.01}, "PBEsol": {"guest_Hirshfeld_moment_muB": 0.0}, "RPBE": {"guest_Hirshfeld_moment_muB": 0.0}, "change_in_work_of_separation_eV_per_guest": {"r²SCAN": 0.0, "PBEsol": 0.0, "RPBE": 0.0}}, "with_the_guest_on_the_face_of_the_other_material": {"form": "added, 0.9 Å beyond the outermost plane of the face of TiN", "r²SCAN": {"guest_to_neighbours_A": {"N": [1.83, 1.83, 1.83]}, "largest_move_of_the_host_A": 0.35, "guest_Bader_charge_e": 1.92, "guest_Hirshfeld_moment_muB": 0.81, "change_in_work_function_eV": -1.67}, "PBEsol": {"guest_Hirshfeld_moment_muB": 0.72}, "RPBE": {"guest_Hirshfeld_moment_muB": 0.77}}, "notes_on_the_results": {"doubts": ["So its faces are metastable, and the value of a guest that disturbs them is unsure by up to about 1.3 eV."]}}, "structure": {"about": "The lowest form at the interface, relaxed in r²SCAN, in Å, from the guest outwards. The interface is normal to z.", "cell": [[7.276, 2.573, 0.0], [-1.819, 12.863, 0.0], [-0.276, -3.55, 21.373]], "atoms": "W 0.00 0.00 0.00; Mo 0.95 -2.52 -0.05; Mo 0.87 1.28 -2.24; Mo -1.01 2.54 0.01; Mo -0.46 -1.45 2.29; Mo 1.03 1.13 2.28; Mo 2.75 0.02 -0.02; Mo -0.94 -1.28 -2.26; Mo -2.76 -0.02 0.01; Mo 1.75 2.54 0.01; Mo -1.79 -2.53 -0.03; Mo -1.85 1.14 2.27; Mo 1.79 -1.28 -2.26; Mo -1.87 1.28 -2.24; N -0.43 0.28 3.58; Mo 2.47 -1.45 2.30; Mo -3.36 -1.45 2.29; N 1.03 -2.25 3.59; N 2.47 0.29 3.59; Mo -0.35 3.75 2.26; Mo 3.61 1.29 -2.25; Mo 3.68 -2.52 -0.04; Mo -0.06 3.85 -2.25; Mo -0.03 -3.85 -2.27; Mo -0.02 0.00 -4.47; Mo -3.76 2.53 -0.01; N -1.89 -2.27 3.59; N 1.05 2.88 3.55; Mo 1.09 -4.00 2.30; N -3.33 0.29 3.57; N -1.86 2.89 3.53; Mo -1.86 -4.01 2.30; Ti 1.04 -0.55 4.86; Mo 2.54 3.73 2.26; Mo 0.79 5.11 -0.03; Mo -0.89 -5.10 -0.03; Mo 2.67 3.85 -2.24; Mo -0.95 2.57 -4.43; Mo 2.69 -3.84 -2.28; Ti -1.88 -0.55 4.85; Ti -0.46 2.02 4.81; Mo -2.75 0.00 -4.45; Mo 2.72 0.00 -4.48; Mo -2.75 -3.85 -2.26; Mo -2.78 3.85 -2.25; Mo 0.89 -2.56 -4.51; Mo 1.81 -5.12 -0.03; Mo 1.79 2.57 -4.44; Mo -1.92 5.12 -0.06; Mo -3.28 3.76 2.28; Mo -1.83 -2.56 -4.50; Ti -0.38 -3.10 4.85; Ti 2.47 2.02 4.83; N 3.97 -2.24 3.58; N -0.35 -4.79 3.57; Mo 4.08 -4.01 2.30; Ti -3.39 2.03 4.77; N -0.41 -1.39 6.06; N 1.01 1.17 6.04; Ti 2.56 -3.08 4.83; Mo 3.60 -2.56 -4.51; Mo -3.69 2.58 -4.44; N -1.92 1.17 6.01; N 2.61 -4.78 3.55; N -0.50 5.51 3.53; Ti -3.31 -3.11 4.85; N 2.52 -1.39 6.05; Ti 0.95 4.62 4.76; Mo 1.02 6.30 2.30; Mo 4.49 -5.15 -0.06; Mo 0.87 1.28 -6.66; Mo 0.85 5.15 -4.45; Mo -0.96 -5.13 -4.50; Mo -0.95 6.44 -2.27; Mo -0.95 -1.25 -6.75; Ti -2.00 4.63 4.75; N 2.48 5.48 3.53; Mo -0.18 -6.59 2.31; Mo -1.85 1.28 -6.65; Mo 1.76 -5.13 -4.49; Mo 1.77 6.44 -2.25; Mo -1.86 -6.41 -2.28; N -3.34 -1.40 6.05; N -0.51 3.75 5.97; Mo -1.88 5.16 -4.46; Mo 1.78 -1.25 -6.76; N 1.12 -3.95 6.02; Ti -0.44 0.31 7.31; N -1.82 -3.96 6.04; N 2.43 3.75 5.99; Ti 1.18 -5.64 4.79; Ti -1.77 -5.64 4.81; Mo -0.04 3.87 -6.64; Ti 1.07 -2.27 7.31; Ti 2.48 0.31 7.34; Mo 3.62 1.31 -6.74; Mo -0.03 -3.85 -6.79; N -3.45 3.76 5.96; Ti 0.96 2.88 7.26; Ti -1.86 -2.26 7.33; Ti -1.97 2.88 7.24; Ti -3.38 0.31 7.29; Mo 2.69 3.85 -6.63; Mo -2.76 3.89 -6.61; Mo 2.71 -3.87 -6.75; N 4.07 -3.96 6.00; Mo -2.78 -3.83 -6.79; N -1.68 -7.34 3.54; Ti 4.14 -5.64 4.77; N 1.04 -0.55 8.58; Ti -0.32 -4.84 7.24; N -0.49 2.04 8.49; N -1.91 -0.55 8.58; N -0.25 -6.53 5.97; Mo 0.02 0.09 -9.04; Ti 2.63 -4.84 7.22; N -0.37 -3.12 8.55; N 2.45 2.03 8.54; N 2.70 -6.53 5.96; Mo -0.96 2.57 -8.85; Mo 2.66 7.73 -4.47; Ti -3.27 -4.84 7.27; Mo 0.91 -2.62 -8.91; Mo 1.69 2.49 -8.83; Mo -0.94 6.42 -6.71; N -3.43 2.05 8.45; Ti 2.38 5.46 7.22; N 2.56 -3.11 8.52; Mo 1.77 6.44 -6.68; Mo -2.87 0.17 -9.06; Mo 2.85 0.09 -9.09; Mo -1.72 -2.45 -9.06; N 0.91 4.62 8.42; N -3.31 -3.12 8.58; N -2.03 4.62 8.41; Mo -3.59 2.68 -8.75; Ti 0.97 1.21 9.74; Ti -0.42 -1.38 9.79; Mo 3.58 -2.62 -8.89; Ti -1.98 1.22 9.68; Mo -3.67 6.42 -6.73; Ti 2.52 -1.37 9.81; N 1.18 -5.68 8.45; Mo 1.01 5.04 -8.93; N -1.76 -5.69 8.48; Ti -0.56 3.81 9.62; Mo -1.02 -5.21 -8.95; Ti 1.25 -7.39 7.21; Mo -1.82 5.06 -8.97; Ti -1.69 -7.39 7.22; N -1.45 1.17 -10.33; N -0.10 -1.44 -10.40; Ti -3.38 -1.39 9.85; N 1.42 1.12 -10.36; Ti 1.14 -4.00 9.72; Ti 2.37 3.81 9.65; Ti -1.81 -3.99 9.75; Ti -3.49 3.80 9.63; N -2.99 -1.41 -10.41; N 4.13 -5.68 8.42; N 2.89 -1.39 -10.51; N -0.35 4.06 -10.30; N 2.64 3.96 -10.20; N 1.50 -3.84 -10.55; N -1.46 -3.90 -10.56; N -3.22 4.06 -10.34; Ti -0.25 -6.55 9.68; Mo -0.13 7.57 -9.02; Ti 2.69 -6.52 9.65; Mo 2.63 7.62 -9.00; Ti -3.20 -6.56 9.69; N 1.20 6.60 -10.39; N -1.68 6.60 -10.39; N 2.64 9.10 -10.50"}, "run_times": ["relaxations with the learned potential PET-MAD, which propose the guest's sites, 3 runs (128 to 174 atoms): 237 to 273 s each on 16 vCPUs (AMD EPYC).", "r²SCAN relaxation, 21 runs (128 to 174 atoms): 151 to 1,100 s each on 8 vCPUs (AMD EPYC, AMD EPYC 9755, Intel Xeon).", "r²SCAN single point, with a search for lower electronic states, in the DFT code, 3 runs (128 to 174 atoms): 31 to 81 s each on one H200.", "PBEsol stresses of the perfect crystal, for its lattice, in the DFT code (1 atoms): 5 s on 16 vCPUs (AMD EPYC).", "PBEsol single point, with a search for lower electronic states, in the DFT code, 3 runs (128 to 174 atoms): 269 to 487 s each on 16 vCPUs (AMD EPYC, Intel Xeon).", "RPBE stresses of the perfect crystal, for its lattice, in the DFT code (1 atoms): 4 s on 16 vCPUs (AMD EPYC).", "RPBE single point, with a search for lower electronic states, in the DFT code, 3 runs (128 to 174 atoms): 164 to 541 s each on 16 vCPUs (AMD EPYC).", "r²SCAN single point, with a search for lower electronic states, in the DFT code, 9 runs (174 atoms): 796 to 1,809 s each on 16 vCPUs (AMD EPYC, Intel Xeon).", "PBEsol single point, with a search for lower electronic states, in the DFT code, 2 runs (174 atoms): 30 to 34 s each on one H200.", "RPBE single point, with a search for lower electronic states, in the DFT code, 2 runs (174 atoms): 33 to 40 s each on one H200.", "r²SCAN relaxation (174 atoms): 18 s on one H200.", "r²SCAN relaxation, 15 runs (174 to 175 atoms): 431 to 1,257 s each on 16 vCPUs (AMD EPYC, Intel Xeon).", "r²SCAN single point, with a search for lower electronic states, in the DFT code, in which at least one calculation stopped for want of memory, 2 runs: 109 to 157 s each on 16 vCPUs (Intel Xeon).", "r²SCAN single point, with a search for lower electronic states, in the DFT code, 3 runs (174 to 175 atoms): 80 to 157 s each on one H100.", "r²SCAN relaxation (175 atoms): 42 s on one H100.", "PBEsol single point, with a search for lower electronic states, in the DFT code, 2 runs (174 to 175 atoms): 38 to 47 s each on one H100.", "RPBE single point, with a search for lower electronic states, in the DFT code, 2 runs (174 to 175 atoms): 50 to 54 s each on one H100."]}